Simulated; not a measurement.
{"formula": "La2In", "space_group": "P-6m2", "property": "phonon-limited electrical resistivity", "method": {"name": "An attempt at harmonic phonons and their coupling to the electrons by linear response in r²SCAN, without spin–orbit coupling", "program": "dft", "known_error": "In our tests, several metals that have been made had an imaginary phonon in PBEsol, and of the 48 that didn't, three had one in r²SCAN."}, "notes": ["The run wasn't on the structure given, but on the one to which it relaxes again in r²SCAN without moments."], "caution": "The crystal's structure or ground state is in some doubt; see the notes after the results.", "values": {"resistivity_300K_microohm_cm": null}, "structure": {"cell": {"a": 5.706, "c": 7.082}, "sites": [["La", "1a", 0, 0, 0], ["La", "1d", "1/3", "2/3", 0.5], ["La", "2i", "2/3", "1/3", 0.2278], ["In", "1b", 0, 0, 0.5], ["In", "1c", "1/3", "2/3", 0]], "relaxed_in": "r²SCAN", "starting_structure": "a calculated one from the Materials Project"}, "ground_state": {"method": "r²SCAN", "program": "dft", "energy_above_hull_meV_per_atom": 7, "magnetic_order": "antiferromagnetic"}, "notes_on_the_results": {"notes": ["No value is given. The ground state has moments, which a run in PBEsol didn't keep, and this calculation is of the crystal without them.", "In r²SCAN it has an imaginary harmonic phonon, of 6.1i meV at q = (0.5, 0, 0) in the reciprocal axes of the cell that it relaxes to, in another space group. The crystal may distort, or be held by its atoms' own motion, or the functional may be wrong. In that phonon, La has 98% of the atoms' mean square displacement. Of the mean square motion between La and its nearest neighbours (In and La), 31% is along the bonds and the rest across them.", "The remaining notes are on the crystal's structure and ground state.", "The crystal's relaxation began in space group P6_3/mmc with 6 atoms in the primitive cell, and didn't keep that symmetry.", "DFT often gives a metal weak moments that the real one lacks, so this one's may not be real."]}, "run_times": {"this_property": ["r²SCAN single point (6 atoms, 4×4×4 k-mesh): 8 s on 4 vCPUs (AMD EPYC).", "r²SCAN relaxation (6 atoms, 294 k-points, 6 steps): 24 s on 4 vCPUs (AMD EPYC).", "r²SCAN relaxation (6 atoms, 567 k-points, 2 steps): 6 s on 16 vCPUs (AMD EPYC).", "r²SCAN DFPT electron–phonon coupling with its ground state, Boltzmann resistivity and Eliashberg equations, stopped early after an imaginary phonon (6 atoms, 6×6×6 k-mesh, 2×2×2 q-mesh): 89 s on 16 vCPUs (AMD EPYC).", "Together these used 27 vCPU-minutes."]}}